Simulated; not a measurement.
{"formula": "Li2HgCdI6", "space_group": "R3", "property": "Bader charges", "method": {"name": "r²SCAN+rVV10, with Bader's analysis of the density", "program": "our DFT code", "known_error": "In our tests on over 100 crystals, our DFT code's and VASP's mean charges of an element differed by 0.01 e in the median, and by about 0.3 e at most, in perchlorates, where our DFT code's match a calculation with all the electrons."}, "notes": ["Sites are numbered by element in the order of the structure's list, and are given only where an element's atoms differ by 0.05 e or more.", "A Bader charge is not an oxidation state: in a salt it's usually smaller, and in an alloy it also counts how the atoms share the space.", "Our own script averages the atoms' charges, and gives any maximum of the density on a bond between two like atoms of a non-metal or metalloid to those atoms.", "The values leave out spin–orbit coupling.", "The remaining notes are on the crystal's structure and ground state.", "The gap of a halide in r²SCAN+rVV10 is typically 25 to 35% too narrow, by our tests.", "With spin–orbit coupling a gap in r²SCAN+rVV10 is usually too narrow, so it needn't be nearer the real one than the gap without."], "structure": {"cell": {"a": 7.502, "c": 20.522}, "sites": [["Li", "3a", 0, 0, 0], ["Li", "3a", 0, 0, 0.4687], ["Hg", "3a", 0, 0, 0.223], ["Cd", "3a", 0, 0, 0.7868], ["I", "9b", 0.0161, 0.6752, 0.0631], ["I", "9b", 0.0368, 0.3424, 0.5631]], "relaxed_in": "r²SCAN+rVV10", "starting_structure": "a calculated one from the Alexandria database"}, "values": {"mean_charges_e": {"Li": 0.9, "Hg": 0.48, "Cd": 0.89, "I": -0.53}, "charges_of_unlike_sites_e": {"I1": -0.65, "I2": -0.41}, "mean_basin_volumes_Å3": {"Li": 4.1, "Hg": 28.0, "Cd": 19.7, "I": 46.2}}, "ground_state": {"method": "r²SCAN+rVV10", "program": "our DFT code", "energy_above_hull_meV_per_atom": 32, "magnetic_order": "none"}, "run_times": {"this_property": ["Our DFT code, r²SCAN+rVV10 single point with Bader charges (10 atoms, 5×5×5 k-mesh): 73 s on 4 vCPUs (Intel Xeon)."]}}